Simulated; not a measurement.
{"formula": "ScHf2Ni4Si4", "space_group": "Immm", "property": "electric field gradients and quadrupole couplings", "method": {"name": "r²SCAN", "program": "our DFT code", "known_error": "In our tests on 74 crystals, 83 quadrupole couplings of various elements lay typically 10% from the measured ones, and within 25% four times in five, though small ones can be far off."}, "notes": ["The gradients are for atoms at rest. Vzz is the tensor's principal value of largest size. A coupling is the size of eQVzz/h, for the isotope's tabulated quadrupole moment Q (Stone, IAEA, INDC(NDS)-0833, 2021). A site's number counts its element's sites in the structure's order.", "Spin–orbit coupling is left out, which can move the gradients at and beside Hf. In our tests it moved some heavy elements' by next to nothing, and Bi's in Bi₂Se₃ by over half.", "The gradient at Ni is less sure than the known error says. In our repeats of gradients over 0.3 × 10²¹ V/m² that passed our other checks, our DFT code's and VASP's sizes differed by over a quarter at 17 of 48 sites of Ni and 12 of 44 of Ir, against 4% of all others."], "caution": "Some of these results are doubtful; see the notes after them.", "structure": {"cell": {"a": 3.829, "b": 6.375, "c": 12.598}, "sites": [["Sc", "2a", 0, 0, 0], ["Hf", "4j", 0.5, 0, 0.3737], ["Ni", "8l", 0, 0.3004, 0.323], ["Si", "4h", 0, 0.1924, 0.5], ["Si", "4i", 0, 0, 0.2153]], "relaxed_in": "r²SCAN", "starting_structure": "a calculated one from the Open Quantum Materials Database"}, "values": {"sites": {"Sc": {"Vzz_1e21_V_per_m2": 0.64, "asymmetry": 0.96, "Vzz_axis": "along a", "isotope": "45Sc", "quadrupole_coupling_size_MHz": 3.41, "highest_NQR_line_MHz": 0.658}, "Hf": {"Vzz_1e21_V_per_m2": -11.1, "asymmetry": 0.8, "isotope": "177Hf", "quadrupole_coupling_size_MHz": 908, "highest_NQR_line_MHz": 181}, "Ni": {"Vzz_1e21_V_per_m2": -1.84, "asymmetry": 0.81, "isotope": "61Ni", "quadrupole_coupling_size_MHz": 7.22, "highest_NQR_line_MHz": 3.98}, "Si1": {"Vzz_1e21_V_per_m2": 2.76, "asymmetry": 0.37}, "Si2": {"Vzz_1e21_V_per_m2": -2.13, "asymmetry": 0.04}}}, "ground_state": {"method": "r²SCAN", "program": "our DFT code", "energy_above_hull_meV_per_atom": 0, "magnetic_order": "none"}, "notes_on_the_results": {"notes": ["At Hf, Ni, Si1 and Si2, a coarser mesh of k-points may change the gradient by up to a quarter, or by 0.04 × 10²¹ V/m² where it is small.", "Where the asymmetry is near 1, Vzz's sign and axis say little."]}, "run_times": {"this_property": ["Our DFT code, r²SCAN single point with electric field gradients (11 atoms, 1,280 k-points): 17 s on 16 vCPUs (AMD EPYC).", "Our DFT code, r²SCAN single point with electric field gradients (11 atoms, 648 k-points): 32 s on 4 vCPUs (AMD EPYC).", "Together these used 6.7 vCPU-minutes."]}}